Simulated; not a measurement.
{"formula": "MgCdO2", "space_group": "Cm", "property": "point defect", "of": {"defect": "interstitial Cd"}, "method": {"name": "r²SCAN supercell at one k-point, searched from several starting structures in PBEsol, relaxed in VASP, given its energies by single points in our DFT code, corrected for its size, and set against HSE06's band edges", "program": "VASP 6.6.1 for the supercells' structures, with our DFT code for their energies, our DFT code for the band edges and the permittivity, and pydefect 0.10.1 for the correction", "known_error": "This sort of defect wasn't checked systematically, but donors' levels deeper than 0.1 eV were 0.4 eV from measured ones on average, and anion vacancies' 0.6 eV; formation energies were 0.5 eV off for Schottky and Frenkel pairs, nearly all in halides, and a like calculation of neutral oxygen vacancies was 0.8 eV off. All those tests but the oxygen vacancies' had VASP's energies for the supercells, and not our DFT code's. The cells weren't relaxed again in our DFT code, which would usually change the energies only slightly."}, "notes": ["Charges from +2 to 0 were calculated, in a supercell of 72 atoms whose images lie 10.1 Å apart. There, at one mean-value k-point, away from Γ, VASP relaxed 18 defect structures with PBEsol, and then, with r²SCAN, the best at each charge that the defect held. A relaxation stops, often at its first step in the second functional, once it is predicted to gain under 4 meV more in the first or 8 meV in the second, and that gain is counted. One that runs out of steps may have up to 50 meV left. The size correction (after Kumagai and Oba) uses a static permittivity of 7.3 to 8.1 by axis.", "Only its likeliest places were calculated, so a lower one may have been missed. Only the nearest neighbours are listed, so longer bonds may be left out. HSE06 often makes so wide a gap too narrow, by a few tenths of an eV or, in the widest, by over 2 eV, so levels may lie further from one edge or both than is given, and one just inside the true gap may be missed. The edges' error also passes into the formation energies of charged states, and of those with a shallow or localised carrier.", "The remaining notes are on the crystal's structure and ground state.", "The gap of an oxide of Zn, Cd, In or tetravalent Sn in r²SCAN is often half the real one."], "caution": "Some of these results are doubtful; see the notes after them.", "structure": {"cell": {"a": 11.229, "b": 3.363, "c": 5.952, "beta": 99.67}, "sites": [["Mg", "2a", 0, 0, 0], ["Mg", "2a", 0.2581, 0, 0.7583], ["Cd", "2a", 0.5074, 0, 0.5137], ["Cd", "2a", 0.7488, 0, 0.2342], ["O", "2a", 0.0811, 0, 0.7308], ["O", "2a", 0.3088, 0, 0.4593], ["O", "2a", 0.549, 0, 0.1668], ["O", "2a", 0.8222, 0, 0.9148]], "relaxed_in": "r²SCAN", "starting_structure": "a calculated one from the Alexandria database"}, "values": {"host_band_gap_eV": 2.42, "stable_charges": [2, 1, 0], "further_charges_may_be_stable": true, "transition_levels": [{"charges": "+2/+1", "above_valence_band_eV": 2.17, "below_conduction_band_eV": 0.25, "kind": "shallow donor"}, {"charges": "+1/0", "above_valence_band_eV": 2.36, "below_conduction_band_eV": 0.06, "kind": "shallow donor"}], "formation_energy_with_fermi_level_at_valence_band_top_eV": {"+2": -1.98, "+1": 0.19, "0": 2.55}, "formation_energy_with_fermi_level_in_mid_gap_eV": 0.44, "growth_for_these_energies": {"favours_the_defect": "most", "chemical_potentials_from_elements_at_0_K_eV": {"Cd": 0.0}, "in_equilibrium_with": ["the phases into which the crystal would decompose, in its place", "elemental Cd"]}, "opposite_growth": {"chemical_potentials_from_elements_at_0_K_eV": {"Cd": -1.41}, "in_equilibrium_with": ["the phases into which the crystal would decompose, in its place", "O₂ gas at 1000 K and 1 bar", "solid CdO from the Materials Project"], "adds_to_formation_energy_eV": 1.41}}, "ground_state": {"method": "r²SCAN", "program": "our DFT code", "energy_above_hull_meV_per_atom": 121, "magnetic_order": "none"}, "notes_on_the_results": {"notes": ["Aligned by the mean electrostatic potential, HSE06's valence-band top lies 0.72 eV below r²SCAN's, and its conduction-band bottom 0.25 eV above r²SCAN's, whose gap is 1.45 eV with the supercell's settings. Unless it is said below, a deep level stays put while those edges move, so its depth changes by that edge's shift.", "The formation energies and levels are from single points in our DFT code with r²SCAN, at the same k-point, on the structures that VASP relaxed: the perfect cell's and the defect's at charges of +2, +1 and 0. The elements' energies are our DFT code's too, as the chemical potentials are. The structures, the spins, the orbitals that decide which states count and the band masses are VASP's. So are r²SCAN's own gap and band edges above.", "The level (+2/+1) is shallow: no deeper state of its electron was found by a search that began in PBEsol, and a hydrogen-like model with a calculated band mass of 0.27 free-electron masses binds it by roughly 0.25 eV. The level (+1/0) is shallow: no deeper state of its electron was found by a search that began in PBEsol, and a hydrogen-like model with a calculated band mass of 0.27 free-electron masses binds it by roughly 0.062 eV.", "At a charge of +2, it has 4 O at 2.11 to 2.35 Å, and one Mg atom has moved 2.4 Å away from it.", "These energies put the crystal 121 meV per atom above its competing phases of other formulas, so it is taken as level with them, which narrows the chemical potentials' range or fixes them.", "No run was made at a negative charge, since the search stops where PBEsol shows no level of the defect's own for more electrons, so such a state isn't ruled out. At charges of +2 and 0, eight of the structures began with this Cd exchanged with a nearby Mg, or in a further void, between cations. Low-lying results were relaxed at neighbouring charges too. The promising ones were relaxed with r²SCAN too, and were to count only where they lay over 0.05 eV below the best other structure. In VASP's runs with r²SCAN, those led to a lower structure than the rest of the search did, by 0.74 eV at +2. At +2 this Cd has taken the place of one Mg, and lies 0.40 Å from that site. So the defect is there really Cd on Mg's site, with an interstitial Mg 2.76 Å away. At +2 that Mg has 4 O at 1.96 Å. No barrier between the forms was calculated, so a higher one may persist, with other levels. With a shallow or a trapped carrier, the defect keeps the form that it has at the charge which binds that carrier. The distortions that might trap a carrier at +2 were sought only on the Cd and the atoms nearest it, which needn't include the displaced Mg. Once this Cd has the site of one Mg, and that atom lies about 3.6 Å away or more, the two are taken as separate defects, and aren't counted here. Those may together cost less.", "Where this defect's charge is +2, an atom has left its site, or a carrier lies some way off, so the defect has no clear centre. The size correction's point charge is then put at whichever of several places, among the defect's parts, makes the correction largest. One point charge describes so extended a defect only roughly, so that energy and its levels are less sure.", "O₂ is taken as no richer than at 1000 K and 1 bar, and all else is at 0 K. With the Fermi level less than 0.99 eV above the valence-band top its energy is below zero, so it would form until it had pushed the Fermi level back. No growth is in equilibrium with so unstable a crystal. Its own atoms' chemical potentials are on average 0.12 eV higher than those that are used, and one element's may be many times that, which would shift the formation energies, but not the levels.", "The remaining notes are on the crystal's structure and ground state.", "Another structure of this formula, one from OQMD in space group R-3m, lies 62 meV per atom below the crystal."]}, "run_times": {"this_property": ["Our DFT code, r²SCAN single point (8 atoms, 80 k-points): 5 s on 4 vCPUs (AMD EPYC).", "Our DFT code, HSE06 single point (8 atoms, 128 k-points): 41 s on 16 vCPUs (AMD EPYC).", "Our DFT code, r²SCAN single point with band energies (8 atoms, 225 k-points, bands at 4 k-points): 7 s on 4 vCPUs (AMD EPYC).", "Our DFT code, r²SCAN DFPT Γ-point phonons, permittivity and Born charges with their ground state (8 atoms, 216 k-points, further k-points of its own for the field's response): 83 s on 16 vCPUs (AMD EPYC).", "pydefect, finite-size charge corrections, 17 runs: 2 to 4 s each on 4 vCPUs, summing to 47 s.", "Our DFT code, r²SCAN single point, 4 runs (1 k-point): from 18 s (73 atoms, charged cell) to 53 s (72 atoms) on 4 vCPUs (Intel Xeon), summing to 2.2 min.", "Its runs, timed or not, include those on the perfect crystal, and any on an element, but not those behind its hull of competing phases."]}}